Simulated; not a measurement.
{"material": "P-3m1 Ta₂C(10-10) on I-4 Ni₃P(101)", "family": "joints between two conductors", "design": {"substrate": "Ni3P", "film": "Ta2C", "fit": 1}, "method": "One abrupt interface between two stoichiometric slabs in vacuum, at 0 K, with the film strained to the substrate. Indices are on the axes of each space group's standard setting. Each crystal was relaxed beforehand in r²SCAN+rVV10 in VASP. The learned potential PET-MAD ranked its faces and endings, and with D3 chose the arrangement, and but for magnetic metals and some other magnets set the film's thinning and inner displacements and each slab's far face, which DFT holds as they are. r²SCAN+rVV10 in our DFT code (PAW, 480 eV, dipole correction) relaxed up to 6 Å on each side of the interface, and the same atoms of each slab alone, for up to three pairs of endings. The values are those of the pair with the highest work of separation less the cost of its two cuts, which is the potential's less what the bare slabs gain in DFT.", "check_against_measurements": {"summary": "The works were compared with published values for 30 pairs. The 6 pairs of solid elements, whose values rest on estimated surface energies, were 0.27 J/m² off (root mean square), but the 24 of a metal on a carbide, nitride or boride, mostly measured as liquid drops and then raised by 28% (the median by which the solid metals' calculated surface energies exceed their liquids' measured surface tensions), were 1.3 J/m² too high on average, and their differences hardly beat predicting none (1.15 against 1.26 J/m²). The work functions of 41 faces, nearly all of elements, were 0.31 eV off, and 0.11 eV too low on average. Works between other compounds, and the distance, are unchecked. About a fifth of the library was added after this comparison: most of its magnets, ordered alloys and semimetals, every crystal of over 24 atoms, and those with Pr, Nd or a noble gas.", "properties": {"work of separation": {"bar": "missed, with an error in a change of 1.18 J/m², against a bar of 0.45 and 1.44 for predicting no change", "least_change_taken_as_resolved": "1.45 J/m²"}, "contact potential": {"bar": "missed, with an error in a change of 0.41 eV, against a bar of 0.30 and 0.82 for predicting no change", "least_change_taken_as_resolved": "0.45 eV"}}}, "warnings": ["Nothing tests how far the two crystals would react in time, or whether this interface could be grown. Other faces, endings or oxygen contents can give very different values."], "caution": "Some of these results are doubtful; see the notes after them.", "substrate": {"formula": "Ni3P", "space_group": "I-4", "lattice_lengths_A": [8.844, 8.844, 4.317], "face": "(101)", "cells_in_the_ending": 1, "outer_planes_before_relaxing": "Ni₂, P at 0.6 Å, Ni₃ at 1.2 Å, P at 1.4 Å (the cut goes through a plane of Ni₃, and leaves it partly filled, with Ni₂)", "on_the_relaxed_bare_face": "each element's outermost atom lies at a depth of 0.0 Å for Ni and 0.5 Å for P", "bare_work_function_eV": 4.8}, "film": {"formula": "Ta2C", "space_group": "P-3m1", "lattice_lengths_A": [3.103, 3.103, 4.935], "face": "(10-10)", "cells_in_the_ending": 1, "outer_planes_before_relaxing": "Ta, C at 0.9 Å, Ta at 1.8 Å, Ta at 2.7 Å", "on_the_relaxed_bare_face": "each element's outermost atom lies at a depth of 0.0 Å for Ta and 0.6 Å for C", "note": "The lattice lengths are the unstrained crystal's, and the bare levels the strained film's.", "bare_work_function_eV": 3.93}, "fit": "6 cells of Ta₂C(10-10) on 2 of Ni₃P(101), with [1-210] along [010], in 87.0 Å² and 186 atoms; the film is strained by −0.3% and −5.0% in the plane and +1.7% along its normal", "values": {"work_of_separation_J_per_m2": 4.79, "shortest_distance_across_A": 1.97, "contact_potential_eV": -0.87}, "standard_errors": {"work_of_separation_J_per_m2": 0.03, "contact_potential_eV": 0.2, "shortest_distance_across_A": 0.22}, "definitions": {"work_of_separation_J_per_m2": "The energy to part the interface into two relaxed slabs, with the film still strained.", "shortest_distance_across_A": "The shortest distance between an atom of the substrate and one of the film.", "contact_potential_eV": "The film's work function less the substrate's, on the bare faces that join.", "standard_errors": "Rough allowances for tied endings, a field in a slab, charge in r²SCAN's bands or a semimetal's gap on the k-mesh. They aren't statistical, and leave out the method's own error."}, "search": ["the learned potential PET-MAD, with D3's dispersion, relaxed 126 placings of 9 pairs of endings, and has a work of separation of 4.97 J/m² for this one", "Ni₃P ends, before relaxing and in one cell of its face, in Ni₂, P at 0.6 Å, Ni₃ at 1.2 Å, P at 1.4 Å (the cut goes through a plane of Ni₃, and leaves it partly filled, with Ni₂)", "Ta₂C ends, before relaxing and in one cell of its face, in Ta, C at 0.9 Å, Ta at 1.8 Å, Ta at 2.7 Å"], "other_endings": ["in the same DFT with Ta₂C ending in Ta, Ta at 0.9 Å, C at 1.8 Å, Ta at 2.7 Å, which ranks 0.37 J/m² behind: contact potential −0.47 eV and work of separation 4.86 J/m², with a bare work function of 4.33 eV for Ta₂C and Ta–P nearest across (its joined cell's furthest atom, of Ni, moved 1.48 Å; less sure, for a rearranged joined cell)", "in the same DFT with Ni₃P ending in NiP, Ni₃ at 0.7 Å, Ni₂ at 1.2 Å, P at 1.7 Å and Ta₂C ending in Ta, Ta at 0.9 Å, C at 1.8 Å, Ta at 2.7 Å, which ranks 0.45 J/m² behind: contact potential −0.69 eV and work of separation 4.63 J/m², with a bare work function of 5.02 eV for Ni₃P, a bare work function of 4.33 eV for Ta₂C and Ta–Ni nearest across (its joined cell's furthest atom, of P, moved 1.25 Å; less sure, for a rearranged joined cell)", "another pair of endings ties with the first, in this ranking or in the potential's alone, so its values could have come first"], "bonding": "shortest distance across 1.97 Å (C–Ni, the film's atom first); contacts within 1.17 times their covalent radii and 0.7 Å of both atoms' shortest: C–Ni 5.7 per nm² at 1.97–2.03 Å, Ta–Ni 24.1 per nm² at 2.45–3.25 Å, Ta–P 10.3 per nm² at 2.54–3.07 Å", "structure": {"cell_A": [[-5.912, 6.578, 0.0], [-7.32, -6.578, 0.0], [0.0, 0.0, 38.4]], "symbols": "Ni Ni Ni Ni P Ni Ni Ni P P Ni Ni Ni P Ni Ni Ni Ni Ni Ni P Ni Ni Ni P P Ni Ni Ni P Ni Ni Ni Ni Ni Ni P Ni Ni Ni P P Ni Ni Ni P Ni Ni Ni Ni Ni Ni P Ni Ni Ni P P Ni Ni Ni P Ni Ni Ni Ni Ni Ni P Ni Ni Ni P P Ni Ni Ni P Ni Ni Ni Ni Ni Ni P Ni Ni Ni P P Ni Ni Ni P Ni Ni Ta C Ta Ta C Ta Ta C Ta Ta C Ta Ta C Ta Ta C Ta Ta C Ta Ta C Ta Ta C Ta Ta C Ta Ta C Ta Ta C Ta Ta C Ta Ta C Ta Ta C Ta Ta C Ta Ta C Ta Ta C Ta Ta C Ta Ta C Ta Ta C Ta Ta C Ta Ta C Ta Ta C Ta Ta C Ta Ta C Ta Ta C Ta Ta C Ta Ta C Ta Ta C Ta", "substrate_atoms": 96, "positions_from_the_learned_potential_A": [[-9.29, -4.15, 6.99], [-8.95, -0.17, 6.96], [-10.6, -2.04, 7.17], [-5.83, 5.31, 7.54], [-8.46, -2.22, 7.41], [-7.66, -5.6, 8.06], [-4.34, 2.38, 8.18], [-11.06, -0.06, 8.56], [-2.51, 1.16, 8.61], [-4.46, 4.46, 8.95], [-7.19, -3.16, 8.99], [-9.7, -3.18, 9.23], [-8.58, -0.87, 9.31], [-5.66, 1.42, 9.7], [-5.64, 5.89, 10.14], [-8.47, -5.0, 10.37], [-3.57, 1.12, 10.62], [-10.49, -1.44, 10.74], [-4.8, 3.24, 10.85], [-7.95, -2.52, 11.27], [-9.9, -3.51, 11.41], [-8.36, -0.25, 11.87], [-5.81, 1.11, 11.95], [-5.16, 5.26, 12.44], [-10.51, -0.11, 12.45], [-5.9, 3.24, 12.82], [-8.54, -4.37, 12.91], [-3.85, 2.15, 12.99], [-9.92, -2.13, 13.1], [-0.46, 0.19, 13.61], [-7.72, -1.94, 14.25], [-2.53, 0.39, 14.23], [-11.62, -0.02, 14.39], [-4.66, 3.99, 14.54], [-6.17, 2.01, 14.68], [-9.29, -3.74, 15.16], [-4.02, 1.91, 15.21], [-10.03, -1.46, 15.45], [-6.97, -0.16, 15.92], [-6.63, -2.74, 16.61], [-11.88, -1.16, 16.5], [-7.93, -4.62, 16.79], [-2.68, 1.11, 16.74], [-5.33, 1.32, 17.03], [-3.93, 3.4, 16.81], [-8.44, -1.61, 16.72], [-8.24, -3.26, 18.4], [-10.09, -1.29, 18.22], [-8.59, 2.43, 6.99], [-2.33, -0.17, 6.96], [-3.99, -2.04, 7.17], [-6.54, -1.27, 7.54], [-7.75, 4.35, 7.41], [-6.95, 0.98, 8.06], [-5.05, -4.2, 8.18], [-4.44, -0.06, 8.56], [-9.12, 1.16, 8.61], [-5.16, -2.12, 8.95], [-6.49, 3.42, 8.99], [-9.0, 3.4, 9.23], [-1.97, -0.87, 9.31], [-6.37, -5.16, 9.7], [-6.34, -0.69, 10.14], [-7.76, 1.58, 10.37], [-10.19, 1.12, 10.62], [-3.88, -1.44, 10.74], [-5.51, -3.34, 10.85], [-7.25, 4.06, 11.27], [-9.19, 3.07, 11.41], [-1.74, -0.25, 11.87], [-6.51, -5.47, 11.95], [-5.86, -1.32, 12.44], [-3.89, -0.09, 12.48], [-6.59, -3.33, 12.87], [-7.85, 2.19, 12.88], [-10.46, 2.13, 13.0], [-3.37, -2.13, 13.09], [-7.04, 0.16, 13.63], [-7.07, 4.69, 14.04], [-9.13, 0.33, 14.16], [-4.95, -0.11, 14.47], [-5.22, -2.7, 14.61], [-6.9, -4.52, 14.79], [-8.47, 2.64, 15.17], [-10.57, 1.77, 15.26], [-3.23, -1.61, 15.46], [-0.47, -0.08, 15.92], [-6.53, 3.94, 16.43], [-5.1, -1.18, 16.56], [-7.42, 2.01, 17.08], [-9.17, 0.64, 16.65], [-11.72, 0.98, 17.16], [-4.2, -3.42, 16.86], [-2.05, -1.02, 17.04], [-8.28, 3.97, 18.42], [-4.07, -0.38, 18.29], [-5.5, 0.83, 31.44], [-3.58, 0.58, 30.8], [-7.27, -0.76, 29.9], [-4.47, -0.22, 28.85], [-4.48, 1.75, 28.03], [-8.19, 0.4, 27.11], [-5.41, 0.91, 26.18], [-3.49, 0.67, 25.27], [-7.2, -0.68, 24.35], [-4.41, -0.19, 23.44], [-4.45, 1.74, 22.5], [-8.18, 0.47, 21.6], [-5.31, 0.9, 20.61], [-3.33, 0.63, 19.84], [-7.25, -0.58, 18.73], [-9.16, -2.46, 31.44], [-7.24, -2.71, 30.8], [-3.61, 2.53, 29.9], [-8.13, -3.51, 28.85], [-8.14, -1.54, 28.03], [-4.53, 3.69, 27.11], [-9.07, -2.38, 26.18], [-7.15, -2.62, 25.27], [-3.54, 2.61, 24.35], [-8.1, -3.44, 23.44], [-8.14, -1.48, 22.52], [-4.46, 3.71, 21.65], [-9.09, -2.26, 20.7], [-7.16, -2.45, 19.83], [-3.43, 2.56, 18.99], [-7.48, 3.02, 31.44], [-5.55, 2.77, 30.8], [-9.24, 1.43, 29.9], [-6.44, 1.97, 28.85], [-6.45, 3.95, 28.03], [-10.16, 2.6, 27.11], [-7.38, 3.11, 26.18], [-5.46, 2.86, 25.27], [-9.17, 1.52, 24.35], [-6.38, 1.99, 23.43], [-6.41, 3.94, 22.53], [-10.14, 2.66, 21.67], [-7.26, 3.09, 20.7], [-5.34, 2.85, 19.81], [-9.26, 1.62, 18.95], [-11.14, -0.27, 31.44], [-9.21, -0.52, 30.8], [-5.58, 4.72, 29.9], [-10.1, -1.32, 28.85], [-10.11, 0.66, 28.03], [-6.5, 5.89, 27.11], [-11.04, -0.18, 26.18], [-9.12, -0.43, 25.27], [-5.51, 4.8, 24.35], [-10.07, -1.24, 23.43], [-10.12, 0.69, 22.49], [-6.42, 5.91, 21.65], [-11.08, -0.08, 20.59], [-9.13, -0.34, 19.75], [-5.47, 4.7, 18.84], [-3.53, -1.37, 31.44], [-7.52, 4.96, 30.8], [-5.3, -2.95, 29.9], [-8.41, 4.16, 28.85], [-2.5, -0.44, 28.03], [-6.21, -1.79, 27.11], [-3.43, -1.28, 26.18], [-7.43, 5.05, 25.27], [-5.23, -2.87, 24.35], [-8.35, 4.19, 23.45], [-2.46, -0.44, 22.54], [-6.2, -1.7, 21.65], [-3.33, -1.3, 20.72], [-7.31, 5.02, 19.85], [-5.26, -2.73, 18.99], [-7.19, -4.66, 31.44], [-11.18, 1.67, 30.8], [-1.64, 0.34, 29.9], [-12.07, 0.87, 28.85], [-6.16, -3.73, 28.03], [-2.55, 1.5, 27.11], [-7.1, -4.57, 26.18], [-11.09, 1.76, 25.27], [-1.57, 0.42, 24.35], [-12.04, 0.95, 23.42], [-6.18, -3.67, 22.52], [-2.49, 1.52, 21.67], [-7.09, -4.43, 20.68], [-5.21, -4.67, 19.81], [-1.38, 0.41, 18.97]], "relaxed_positions_A": [[-9.29, -4.15, 6.99], [-8.95, -0.17, 6.96], [-10.6, -2.04, 7.17], [-5.83, 5.31, 7.54], [-8.46, -2.22, 7.41], [-7.66, -5.6, 8.06], [-4.34, 2.38, 8.18], [-11.06, -0.06, 8.56], [-2.51, 1.16, 8.61], [-4.46, 4.46, 8.95], [-7.19, -3.16, 8.99], [-9.7, -3.18, 9.23], [-8.58, -0.87, 9.31], [-5.66, 1.42, 9.7], [-5.64, 5.89, 10.14], [-8.47, -5.0, 10.37], [-3.57, 1.12, 10.62], [-10.49, -1.44, 10.74], [-4.8, 3.24, 10.85], [-7.95, -2.52, 11.27], [-9.9, -3.51, 11.41], [-8.36, -0.25, 11.87], [-5.81, 1.11, 11.95], [-5.16, 5.26, 12.44], [-10.52, -0.11, 12.47], [-5.91, 3.24, 12.82], [-8.55, -4.42, 12.88], [-3.82, 2.1, 13.01], [-9.91, -2.14, 13.1], [-0.44, 0.14, 13.68], [-7.72, -1.98, 14.3], [-2.53, 0.28, 14.25], [-11.62, -0.06, 14.49], [-4.63, 3.94, 14.48], [-6.23, 2.03, 14.69], [-9.46, -3.84, 15.04], [-4.12, 1.91, 15.29], [-9.99, -1.58, 15.47], [-7.09, -0.1, 15.94], [-6.55, -2.75, 16.66], [-11.51, -0.73, 16.74], [-8.15, -4.53, 16.7], [-2.77, 0.96, 16.72], [-5.39, 1.4, 17.08], [-4.16, 3.6, 16.82], [-8.4, -1.63, 16.78], [-8.12, -3.33, 18.46], [-10.01, -1.38, 18.37], [-8.59, 2.43, 6.99], [-2.33, -0.17, 6.96], [-3.99, -2.04, 7.17], [-6.54, -1.27, 7.54], [-7.75, 4.35, 7.41], [-6.95, 0.98, 8.06], [-5.05, -4.2, 8.18], [-4.44, -0.06, 8.56], [-9.12, 1.16, 8.61], [-5.16, -2.12, 8.95], [-6.49, 3.42, 8.99], [-9.0, 3.4, 9.23], [-1.97, -0.87, 9.31], [-6.37, -5.16, 9.7], [-6.34, -0.69, 10.14], [-7.76, 1.58, 10.37], [-10.19, 1.12, 10.62], [-3.88, -1.44, 10.74], [-5.51, -3.34, 10.85], [-7.25, 4.06, 11.27], [-9.19, 3.07, 11.41], [-1.74, -0.25, 11.87], [-6.51, -5.47, 11.95], [-5.86, -1.32, 12.44], [-3.88, -0.11, 12.49], [-6.61, -3.33, 12.86], [-7.85, 2.15, 12.85], [-10.44, 2.12, 12.98], [-3.32, -2.13, 13.13], [-7.06, 0.12, 13.64], [-7.02, 4.65, 14.18], [-9.16, 0.3, 14.18], [-4.97, -0.09, 14.5], [-5.25, -2.67, 14.6], [-6.97, -4.52, 14.8], [-8.56, 2.6, 15.09], [-10.66, 1.85, 15.2], [-3.29, -1.63, 15.57], [-0.27, -0.03, 16.18], [-6.64, 3.73, 16.52], [-5.15, -1.06, 16.63], [-7.6, 1.84, 17.02], [-9.57, 0.57, 16.66], [-11.94, 0.79, 18.36], [-4.12, -3.53, 16.9], [-1.9, -1.1, 17.02], [-8.46, 4.15, 18.58], [-4.25, -0.3, 18.46], [-5.53, 0.8, 31.52], [-3.6, 0.55, 30.89], [-7.29, -0.79, 29.98], [-4.5, -0.25, 28.94], [-4.5, 1.73, 28.11], [-8.21, 0.38, 27.2], [-5.43, 0.89, 26.27], [-3.51, 0.64, 25.35], [-7.22, -0.7, 24.44], [-4.42, -0.17, 23.49], [-4.46, 1.77, 22.57], [-8.14, 0.46, 21.69], [-5.35, 0.97, 20.66], [-3.36, 0.71, 19.9], [-7.19, -0.64, 18.78], [-9.19, -2.49, 31.52], [-7.26, -2.74, 30.89], [-3.63, 2.5, 29.98], [-8.16, -3.54, 28.94], [-8.16, -1.56, 28.11], [-4.55, 3.67, 27.2], [-9.09, -2.4, 26.27], [-7.17, -2.65, 25.35], [-3.56, 2.59, 24.44], [-8.08, -3.45, 23.49], [-8.12, -1.49, 22.59], [-4.46, 3.74, 21.71], [-9.02, -2.29, 20.75], [-7.09, -2.48, 19.9], [-3.48, 2.6, 18.95], [-7.5, 2.99, 31.52], [-5.57, 2.74, 30.89], [-9.27, 1.41, 29.98], [-6.47, 1.94, 28.94], [-6.47, 3.92, 28.11], [-10.18, 2.57, 27.2], [-7.4, 3.08, 26.27], [-5.48, 2.83, 25.35], [-9.19, 1.49, 24.44], [-6.38, 2.01, 23.48], [-6.41, 3.97, 22.59], [-10.13, 2.64, 21.74], [-7.26, 3.16, 20.75], [-5.36, 2.92, 19.86], [-9.16, 1.6, 19.02], [-11.16, -0.3, 31.52], [-9.23, -0.55, 30.89], [-5.61, 4.7, 29.98], [-10.13, -1.35, 28.94], [-10.13, 0.63, 28.11], [-6.52, 5.86, 27.2], [-11.06, -0.21, 26.27], [-9.14, -0.45, 25.35], [-5.53, 4.78, 24.44], [-10.05, -1.26, 23.49], [-10.09, 0.68, 22.57], [-6.43, 5.93, 21.72], [-11.0, -0.12, 20.7], [-9.05, -0.36, 19.83], [-5.52, 4.77, 18.82], [-3.56, -1.39, 31.52], [-7.54, 4.94, 30.89], [-5.32, -2.98, 29.98], [-8.44, 4.14, 28.94], [-2.53, -0.46, 28.11], [-6.24, -1.81, 27.2], [-3.46, -1.31, 26.27], [-7.45, 5.03, 25.35], [-5.25, -2.9, 24.44], [-8.35, 4.21, 23.5], [-2.47, -0.42, 22.6], [-6.18, -1.72, 21.72], [-3.35, -1.24, 20.78], [-7.32, 5.1, 19.92], [-5.2, -2.77, 18.99], [-7.22, -4.68, 31.52], [-11.2, 1.65, 30.89], [-1.66, 0.31, 29.98], [-12.1, 0.85, 28.94], [-6.19, -3.75, 28.11], [-2.58, 1.48, 27.2], [-7.12, -4.59, 26.27], [-11.11, 1.74, 25.35], [-1.59, 0.39, 24.44], [-12.03, 0.93, 23.49], [-6.16, -3.69, 22.58], [-2.51, 1.54, 21.73], [-7.05, -4.47, 20.72], [-5.15, -4.72, 19.84], [-1.44, 0.45, 18.97]], "largest_force_eV_per_A": 0.032}, "notes_on_the_results": {"warnings": ["The joined cell has rearranged, moving an atom of Ni in Ni₃P by 1.5 Å, and another search could end elsewhere."]}, "run_times": ["structure search with the learned potential PET-MAD and D3 (186 atoms): 456 s on 16 vCPUs (AMD EPYC).", "r²SCAN+rVV10 relaxation of a slab in our DFT code, 7 runs (90 to 186 atoms): 48 to 812 s each on 16 vCPUs (Intel Xeon).", "r²SCAN+rVV10 single point of a slab in our DFT code, 3 runs (186 atoms): 330 to 411 s each on 60 vCPUs (Intel Xeon).", "r²SCAN+rVV10 single point of a slab in our DFT code, 4 runs (90 to 96 atoms): 103 to 303 s each on 16 vCPUs (Intel Xeon)."]}